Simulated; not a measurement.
{"formula": "K2GeF6", "space_group": "P6_3mc", "property": "surface energy and band edges", "of": {"face": "(1 0 -1 1)", "terminations": ["K, with F at 0.17 Å beneath it as cut", "K, with 2 F at 0.28 Å beneath it as cut"]}, "method": {"name": "r²SCAN on a slab", "program": "dft"}, "notes": ["The cut breaks 30.1 K–F (2.80 to 3.05 Å) bonds per nm², for the two new faces together.", "The slab's two sides differ, so its energy and stress are their means, and any pair of numbers is in the order of the terminations.", "The slab is bare and stoichiometric. A learned potential (PET-OMat) chose its cut.", "The remaining notes are on the crystal's structure and ground state.", "The gap of a halide in r²SCAN is typically 25 to 35% too narrow, by our tests."], "caution": "Some of these results are doubtful; see the notes after them.", "structure": {"cell": {"a": 5.696, "c": 9.26}, "sites": [["K", "2a", 0, 0, 0], ["K", "2b", "1/3", "2/3", 0.2237], ["Ge", "2b", "1/3", "2/3", 0.8402], ["F", "6c", 0.1811, 0.8189, 0.7327], ["F", "6c", 0.4817, 0.5183, 0.9546]], "relaxed_in": "r²SCAN", "starting_structure": "a calculated one from the Materials Project", "slab": {"atoms": 90, "thickness_A": 21.8, "surface_cell": {"a": 5.7, "b": 10.87, "gamma": 74.8}}}, "values": {"mean_surface_energy_J_per_m2": null, "ionisation_energy_eV": null, "electron_affinity_eV": null}, "ground_state": {"method": "r²SCAN", "program": "dft", "energy_above_hull_meV_per_atom": 0, "magnetic_order": "none"}, "notes_on_the_results": {"notes": ["As cut, the slab has an electric field inside, from a polar cut or from charge that passes between its sides, and it wasn't relaxed. Another termination of this face needn't have one. Such a field tilts a slab's levels, and makes its energy depend on its thickness. So its figures are unreliable, and none is given as a value."], "on_the_method": {"known_error": "None applies, since it gives no value."}}, "run_times": {"this_property": ["The learned potential PET-OMat, first guess at the structure, which DFT may not use (18 atoms): 10 s on 4 vCPUs (AMD EPYC).", "The learned potential PET-OMat, screening and relaxations of candidate slabs, 5 runs (at most 128 atoms): from 82 s to 6.0 min (both of those: 1 face) on 16 vCPUs, summing to 18 min.", "r²SCAN single point, 11 runs: from 18 s (54 atoms, 16 k-points, cell with vacuum) to 34 min (180 atoms, 25 k-points, cell with vacuum) on 16 vCPUs (Intel Xeon), summing to 50 min.", "r²SCAN single point, 3 runs: from 26 s (18 atoms, 64 k-points) to 77 s (54 atoms, 6 k-points, cell with vacuum) on 4 vCPUs (Intel Xeon), summing to 2.3 min.", "r²SCAN single point, 5 runs: from 11 s (18 atoms, 81 k-points) to 1.9 min (54 atoms, 12 k-points, cell with vacuum) on 4 vCPUs, summing to 2.9 min.", "r²SCAN relaxation in a fixed cell (54 atoms, 6 k-points, cell with vacuum, 5 steps): 2.0 min on 4 vCPUs (Intel Xeon Platinum 8488C).", "r²SCAN relaxation in a fixed cell, 3 runs (cell with vacuum, 5 steps): from 67 s (108 atoms, 4 k-points) to 93 s (72 atoms, 4 k-points) on 16 vCPUs (Intel Xeon), summing to 3.9 min.", "r²SCAN single point with band energies, 2 runs (cell with vacuum): 2.1 min (90 atoms, 12 k-points, bands at 18 k-points) and 3.4 min (108 atoms, 9 k-points, bands at 12 k-points) on 16 vCPUs (Intel Xeon).", "r²SCAN single point with band energies, 2 runs (18 atoms, bands at 1 k-point): 10 s (48 k-points) and 11 s (32 k-points) on 4 vCPUs (Intel Xeon).", "HSE06 single point, 3 runs: from 19 s (18 atoms, 32 k-points) to 2.3 min (54 atoms, 6 k-points, cell with vacuum) on 16 vCPUs (Intel Xeon), summing to 4.7 min.", "Together these used 22 vCPU-hours.", "These runs were for 7 cuts of its faces together."]}}